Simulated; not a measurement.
{"material": "amorphous SiO₂/largely crystalline HfO₂ with an oxide layer of 75% Gd and 25% B", "family": "dipole layers between amorphous silica and largely crystalline hafnia", "design": {"dopant": "B", "codopant": "Gd", "share": 75}, "added_cations_1e14_per_cm2": {"B": 1.81, "Gd": 5.44}, "method": "Learned potentials made this structure. NEP89 quenched the two films, and PET-MAD relaxed them, and then, with every mass set to 25 u, melted the middle of the stack at 5000 K, held it at 3200 K for 4.5 ps, cooled it to 1400 K in 9 ps and then to 100 K, and relaxed it. r²SCAN in VASP at 420 eV (PAW, Γ point, dipole correction) then relaxed it for up to 12 steps, towards 0.12 eV/Å. Atoms tagged 0 stayed where the potentials put them, and those tagged 2 moved as one body. A threshold shift is the vacuum step of a blank, which is the same stack with a layer of HfO₂, less this stack's. The learned potential is poor for open 4f shells, so it melted Y in place of Gd, and only the DFT relaxation tells the two apart. There Gd is trivalent, with its 4f electrons held in the core, so their levels are left out of the gap. Our DFT code has no PAW file of Eu, Gd or Yb with 4f in the core, so VASP calculated these cells. The undoped ones are our DFT code's.", "check_against_measurements": "This method missed its check: for six elements, differences between mean shifts were 0.32 V off, where 0.25 was allowed and predicting no change gives 0.44. That supports a large change's direction, and not its size. The other quantities are unchecked. No measured shift was compared for B. Measured with Gd alone, in other stacks: about −0.35 V from a cap of unknown dose, though +0.11 V without the gate's silicon overlayer (Caraveo-Frescas et al., Applied Physics Letters, 2012).", "limits": "There is no silicon channel, gate metal or fixed charge, and the layer was put at the interface by hand. The potentials have no explicit long-range electrostatics. PET-MAD's energies favour large dipoles more than r²SCAN's do, so it probably exaggerates differences between layers. The slab's free faces can set its gap. The melt's height is fixed by an assumed volume for each oxide, which the added thickness mostly repeats.", "note": "This is one small glass. Its step scatters from glass to glass by 0.6 to 1.2 V, depending on the layer, so only the mean of many is a prediction. A state's shares are of its weight inside VASP's PAW spheres, and another division would give other shares.", "zero_of_the_shifts": "The blank only adds HfO₂ to HfO₂, which should shift nothing, yet its vacuum step lies 0.26 ± 0.05 V from that of the stack with no layer, for an unknown cause. So the zero of these shifts is unsure by about that much, and those from the blank were mostly more negative than the measured ones.", "threshold_shift_of_all_cells_V": {"mean": -0.361, "standard_error": 0.087, "cells": 128, "mean_from_the_stack_with_no_layer": -0.096}, "r2SCAN": {"vacuum_step_hafnia_less_silica_eV": -0.987, "slab_gap_eV": 4.415, "highest_filled_state_shares": {"Si": 0.0, "O": 0.91, "Hf": 0.06, "B": 0.0, "Gd": 0.02}, "lowest_empty_state_shares": {"Si": 0.0, "O": 0.13, "Hf": 0.73, "B": 0.0, "Gd": 0.15}, "threshold_shift_V": -0.254, "largest_force_left_eV_per_angstrom": 0.095, "dopants": {"B": {"effective_coordination_number": 2.98, "oxygen_bond_angstrom": 1.374, "share_of_its_oxygens_on_Si": 0.17, "share_of_its_oxygens_on_Hf": 0.83}, "Gd": {"effective_coordination_number": 5.03, "oxygen_bond_angstrom": 2.289, "share_of_its_oxygens_on_Si": 0.5, "share_of_its_oxygens_on_Hf": 0.58}}, "Si_O_Si_bridges": 41, "oxygens_on_one_Si": 14, "O_O_bonds": 0}, "structure_from_the_learned_potentials": {"cell_angstrom": [10.5, 10.5, 29.0], "elements": "Si Si O O O O Si Si O Si Si Si O O Si O O O O O Si Si Si O Si Si O O Si Si O Si O O O O O Si Si O O O O O O O O O O O Si O Si O O O Si O O O Si O O O O O O O O Si Si O O O O O Hf Hf Hf O O O Hf O O O O O Hf O Hf O Hf O O O O Hf O O Hf O Hf Hf Hf O O Hf Hf O Hf O O O O O Hf O O O O O Hf Hf Hf O Hf O Hf O O O O O O Hf O O O O O Hf O Hf B O Gd O O O Gd B O O Gd O Gd O O Gd Gd O O O", "tags": "11101110100010000010101010011111000100001110011001001010010111100110010111211111121212222121212112221222111211222212111221212112221111222222112111111111111111111111", "positions_angstrom": [[1.456, 0.486, 11.99], [7.854, 1.263, 9.075], [2.403, 5.804, 9.53], [2.651, 1.291, 7.146], [6.19, 9.144, 12.139], [8.858, 9.089, 12.258], [4.576, 8.638, 12.357], [8.625, 1.405, 6.036], [3.182, 3.85, 13.754], [2.862, 2.906, 7.076], [1.826, 6.92, 8.429], [10.411, 3.842, 5.987], [4.294, 9.657, 13.6], [6.499, 3.457, 7.31], [7.624, 4.631, 7.354], [4.256, 3.054, 6.155], [7.015, 5.874, 6.53], [8.949, 10.359, 5.614], [7.488, 6.981, 12.616], [7.37, 8.236, 5.488], [8.612, 6.346, 13.673], [3.783, 0.12, 7.183], [3.574, 4.646, 9.667], [3.461, 9.398, 6.152], [7.582, 8.358, 11.703], [7.291, 8.768, 8.694], [8.755, 1.414, 7.68], [6.865, 2.496, 9.523], [8.98, 1.577, 11.868], [10.204, 4.07, 12.926], [9.695, 5.598, 12.757], [6.672, 4.135, 9.828], [2.096, 7.242, 5.283], [6.136, 8.044, 7.804], [7.091, 1.838, 5.55], [4.085, 1.48, 15.138], [9.135, 4.276, 6.899], [0.604, 6.722, 5.77], [6.324, 7.329, 6.341], [3.176, 3.6, 8.535], [3.446, 4.011, 16.146], [9.404, 7.316, 14.701], [6.789, 4.337, 11.388], [7.843, 4.937, 8.918], [9.776, 2.42, 5.405], [7.491, 8.033, 10.122], [1.676, 8.321, 9.249], [1.421, 3.504, 6.57], [3.222, 7.095, 7.606], [9.255, 3.151, 11.997], [3.409, 7.758, 6.128], [8.639, 8.682, 7.735], [5.082, 1.358, 16.44], [4.869, 7.239, 5.619], [3.736, 8.92, 10.998], [10.0, 7.893, 5.505], [8.78, 8.806, 6.087], [1.799, 0.082, 10.467], [7.026, 10.352, 8.942], [10.279, 3.652, 14.478], [2.56, 3.381, 12.357], [4.56, 7.09, 12.687], [3.518, 3.981, 11.179], [5.224, 0.85, 6.959], [3.758, 9.966, 8.644], [2.439, 1.742, 12.403], [5.185, 4.857, 9.454], [0.204, 5.249, 5.15], [0.657, 6.54, 7.388], [2.756, 9.425, 9.817], [5.748, 2.313, 6.438], [8.872, 1.12, 10.318], [0.758, 3.692, 17.883], [6.318, 2.612, 20.194], [7.894, 2.547, 23.845], [6.33, 2.427, 16.331], [7.593, 2.581, 18.376], [5.019, 4.203, 19.766], [4.963, 7.982, 19.678], [1.523, 6.112, 16.33], [5.233, 6.198, 16.662], [2.644, 6.051, 23.838], [10.137, 7.749, 19.683], [10.336, 2.55, 23.788], [1.315, 0.785, 18.234], [7.896, 6.045, 23.84], [2.637, 9.55, 23.842], [10.289, 7.802, 21.831], [9.04, 7.798, 23.417], [3.735, 9.755, 19.403], [6.453, 9.546, 22.317], [1.096, 2.57, 20.183], [9.041, 0.796, 23.42], [0.938, 6.058, 20.252], [7.567, 4.293, 22.028], [8.544, 3.806, 16.834], [9.017, 9.482, 19.334], [3.788, 0.798, 23.418], [5.04, 0.797, 21.833], [7.569, 0.794, 22.032], [2.423, 2.559, 18.611], [5.04, 7.796, 21.831], [3.788, 7.799, 23.415], [3.79, 4.299, 23.419], [10.173, 0.706, 19.527], [0.437, 8.046, 17.891], [9.081, 2.717, 19.717], [1.204, 6.051, 22.312], [6.712, 4.544, 16.16], [5.698, 6.1, 20.14], [6.454, 6.045, 22.316], [7.568, 7.798, 22.03], [5.04, 4.297, 21.834], [10.291, 0.798, 21.832], [0.973, 9.459, 20.109], [10.336, 6.05, 23.785], [3.184, 5.791, 17.176], [3.318, 7.428, 18.49], [3.775, 2.435, 20.08], [2.318, 7.802, 22.023], [2.319, 0.801, 22.026], [6.124, 9.532, 20.263], [6.453, 2.544, 22.318], [2.715, 0.026, 14.764], [1.201, 9.551, 22.312], [9.107, 1.135, 17.706], [5.04, 0.793, 19.722], [10.332, 9.551, 23.787], [1.204, 2.55, 22.314], [2.642, 2.55, 23.843], [7.585, 5.298, 14.4], [7.528, 6.486, 16.794], [9.363, 5.963, 18.869], [6.612, 0.839, 18.475], [5.078, 9.546, 23.785], [9.041, 4.295, 23.415], [5.084, 2.546, 23.791], [5.086, 6.05, 23.791], [7.889, 9.547, 23.85], [2.318, 4.3, 22.028], [3.274, 4.528, 18.747], [10.388, 4.354, 19.665], [10.29, 4.296, 21.829], [2.146, 9.19, 18.206], [6.308, 6.945, 17.163], [6.171, 8.033, 17.986], [5.774, 5.361, 12.852], [0.831, 0.696, 15.16], [5.764, 10.401, 16.202], [1.132, 4.038, 12.155], [7.663, 9.8, 17.396], [3.943, 3.917, 14.894], [5.28, 4.184, 14.663], [8.23, 9.925, 15.263], [9.957, 9.57, 14.035], [10.406, 0.851, 12.325], [9.936, 6.127, 16.657], [6.272, 4.188, 18.187], [2.694, 9.389, 16.326], [10.323, 2.373, 16.204], [6.489, 0.031, 14.071], [7.824, 1.159, 12.882], [1.688, 9.79, 13.071], [4.13, 1.521, 17.774]]}, "structure_after_r2SCAN": {"cell_angstrom": [10.5, 10.5, 29.0], "elements": "Si Si O O O O Si Si O Si Si Si O O Si O O O O O Si Si Si O Si Si O O Si Si O Si O O O O O Si Si O O O O O O O O O O O Si O Si O O O Si O O O Si O O O O O O O O Si Si O O O O O Hf Hf Hf O O O Hf O O O O O Hf O Hf O Hf O O O O Hf O O Hf O Hf Hf Hf O O Hf Hf O Hf O O O O O Hf O O O O O Hf Hf Hf O Hf O Hf O O O O O O Hf O O O O O Hf O Hf B O Gd O O O Gd B O O Gd O Gd O O Gd Gd O O O", "tags": "11101110100010000010101010011111000100001110011001001010010111100110010111211111121212222121212112221222111211222212111221212112221111222222112111111111111111111111", "positions_angstrom": [[1.515, 0.533, 11.965], [7.854, 1.265, 9.071], [2.414, 5.804, 9.518], [2.651, 1.291, 7.146], [6.205, 9.18, 12.093], [8.871, 9.132, 12.221], [4.598, 8.685, 12.348], [8.625, 1.405, 6.036], [3.301, 3.911, 13.698], [2.862, 2.906, 7.076], [1.826, 6.92, 8.429], [10.411, 3.842, 5.987], [4.333, 9.736, 13.567], [6.499, 3.457, 7.31], [7.624, 4.631, 7.354], [4.256, 3.054, 6.155], [7.015, 5.874, 6.53], [8.949, 10.359, 5.614], [7.486, 7.009, 12.583], [7.37, 8.236, 5.488], [8.636, 6.374, 13.603], [3.783, 0.12, 7.183], [3.597, 4.661, 9.643], [3.461, 9.398, 6.152], [7.594, 8.385, 11.68], [7.291, 8.768, 8.694], [8.755, 1.414, 7.68], [6.849, 2.489, 9.498], [9.052, 1.636, 11.834], [10.262, 4.165, 12.874], [9.717, 5.673, 12.644], [6.679, 4.129, 9.82], [2.096, 7.242, 5.283], [6.136, 8.044, 7.804], [7.091, 1.838, 5.55], [4.202, 1.592, 15.061], [9.135, 4.276, 6.899], [0.604, 6.722, 5.77], [6.324, 7.329, 6.341], [3.176, 3.6, 8.535], [3.367, 4.086, 16.121], [9.438, 7.342, 14.625], [6.801, 4.309, 11.38], [7.843, 4.937, 8.918], [9.776, 2.42, 5.405], [7.508, 8.024, 10.108], [1.685, 8.322, 9.253], [1.421, 3.504, 6.57], [3.222, 7.095, 7.606], [9.346, 3.206, 11.957], [3.409, 7.758, 6.128], [8.639, 8.682, 7.735], [5.168, 1.473, 16.4], [4.869, 7.239, 5.619], [3.754, 8.926, 10.986], [10.0, 7.893, 5.505], [8.78, 8.806, 6.087], [1.847, 0.12, 10.445], [7.026, 10.352, 8.942], [10.337, 3.83, 14.449], [2.619, 3.431, 12.34], [4.57, 7.15, 12.727], [3.574, 4.002, 11.152], [5.224, 0.85, 6.959], [3.758, 9.966, 8.644], [2.496, 1.791, 12.391], [5.206, 4.874, 9.428], [0.204, 5.249, 5.15], [0.657, 6.54, 7.388], [2.767, 9.429, 9.814], [5.748, 2.313, 6.438], [8.896, 1.166, 10.293], [0.824, 3.934, 17.813], [6.373, 2.78, 20.119], [7.935, 2.725, 23.747], [6.439, 2.518, 16.291], [7.661, 2.719, 18.335], [5.086, 4.372, 19.685], [5.01, 8.142, 19.598], [1.652, 6.352, 16.218], [5.278, 6.311, 16.577], [2.685, 6.23, 23.74], [10.217, 7.903, 19.602], [10.376, 2.728, 23.69], [1.379, 0.983, 18.155], [7.937, 6.224, 23.742], [2.678, 9.729, 23.744], [10.33, 7.98, 21.733], [9.081, 7.977, 23.319], [3.802, 9.914, 19.311], [6.494, 9.725, 22.219], [1.166, 2.764, 20.093], [9.082, 0.974, 23.322], [1.006, 6.231, 20.166], [7.607, 4.472, 21.93], [8.615, 3.927, 16.805], [9.115, 9.636, 19.318], [3.828, 0.976, 23.32], [5.08, 0.975, 21.735], [7.61, 0.972, 21.934], [2.505, 2.763, 18.539], [5.081, 7.974, 21.733], [3.828, 7.978, 23.317], [3.831, 4.477, 23.321], [10.261, 0.87, 19.463], [0.512, 8.208, 17.818], [9.155, 2.901, 19.649], [1.245, 6.23, 22.214], [6.794, 4.642, 16.119], [5.753, 6.264, 20.054], [6.495, 6.224, 22.218], [7.608, 7.976, 21.932], [5.08, 4.475, 21.736], [10.332, 0.976, 21.734], [1.06, 9.635, 20.021], [10.377, 6.229, 23.687], [3.263, 5.958, 17.1], [3.375, 7.59, 18.399], [3.838, 2.609, 19.992], [2.358, 7.98, 21.925], [2.36, 0.979, 21.928], [6.167, 9.69, 20.168], [6.494, 2.722, 22.22], [2.793, 0.159, 14.701], [1.242, 9.729, 22.214], [9.166, 1.268, 17.695], [5.087, 0.955, 19.641], [10.372, 9.729, 23.689], [1.245, 2.728, 22.216], [2.683, 2.729, 23.745], [7.637, 5.305, 14.338], [7.579, 6.591, 16.706], [9.414, 6.134, 18.827], [6.669, 0.998, 18.43], [5.119, 9.725, 23.687], [9.082, 4.473, 23.317], [5.125, 2.725, 23.693], [5.127, 6.229, 23.693], [7.93, 9.725, 23.752], [2.359, 4.478, 21.93], [3.356, 4.709, 18.679], [10.441, 4.528, 19.599], [10.331, 4.474, 21.731], [2.217, 9.353, 18.141], [6.36, 7.045, 17.091], [6.218, 8.12, 17.932], [5.728, 5.349, 12.843], [0.926, 0.822, 15.072], [5.812, 10.494, 16.202], [1.206, 4.113, 12.14], [7.719, 9.886, 17.398], [3.959, 3.97, 14.913], [5.301, 4.267, 14.748], [8.288, 9.99, 15.24], [10.02, 9.584, 14.007], [10.467, 0.893, 12.269], [10.044, 6.152, 16.582], [6.328, 4.317, 18.114], [2.781, 9.573, 16.279], [10.418, 2.476, 16.177], [6.528, 0.118, 14.046], [7.91, 1.237, 12.866], [1.762, 9.846, 13.045], [4.198, 1.686, 17.71]]}, "run_times": ["melt and quench of 2 cells with the learned potential PET-MAD, 64 runs (164 atoms): 2,567 to 9,556 s each on 4 vCPUs (AMD EPYC, Intel Xeon).", "r²SCAN relaxation in VASP, 128 runs (164 atoms): 756 to 5,720 s each on 16 vCPUs (AMD EPYC, Intel Xeon).", "HSE06 single point in VASP, 4 runs (164 atoms): 1,456 to 2,248 s each on 16 vCPUs (AMD EPYC, Intel Xeon)."]}